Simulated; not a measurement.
{"series": "Wet etching by H₂O₂, as an oxidant, with 2 further water molecules: MH–H with two M′H₃ groups", "what_changes": "the elements M and M′", "about": "These values are gathered from the members' own records, and the series may have further members that aren't given here. A pair of members is compared in the methods that have both. The methods disagree on it if two put it in opposite orders, each by more than any stated margin, and it's otherwise too close to tell if one is within that margin. Signs are counted likewise. A percentage is null where the mean size is within the margin. Agreement between methods doesn't show that they're right.", "quantities": [{"quantity": "the free-energy barrier at 25 °C, in kJ/mol, as the largest rise from the separate reactants, their complex or an intermediate", "methods_and_checks": ["Each cluster is a free molecule, whose name gives the bond that breaks after a dash, or as atoms 1 and 2 of its SMILES, and one step's rate isn't a film's etch rate. The functionals' values are def2-TZVPD single points by PySCF 2.15.1, in SMD water unless another continuum is named, on B3LYP-D4's structures, which a learned potential proposed, and with B3LYP-D4's vibrations. Any CCSD(T) is Psi4 1.11's DLPNO, with MP2's correction to the basis limit and ωB97M-V's solvation. The separate reactants are the cluster alone, and the etchant with its waters, each at 1 mol/L but for water, which is pure. Every method's barrier is along the path whose top is the lowest found by ωB97M-V, though it may start from a minimum beside that path, and every method's highest free energy is on that same path, which needn't be the lowest by the other methods. These calculations missed their check against measurements. ωB97M-V's barriers are 13 kJ/mol (17%) off on average for molecules in water, and order 49 of 53 clearly different pairs rightly, but its differences are about as far off as the measured ones are large. Against films' etch rates it's 27 kJ/mol (30%) off for Si, Ge and their compounds, and 44 (54%) too low for metals' oxides. It orders only 24 of 35 clear pairs of films rightly, and wrongly makes nitride faster than silica in dilute HF, and Ge slower than Si in H₂O₂.", "In our oxidations by peroxides, ωB97M-V is on average 14 kJ/mol (about 12% of the barrier) above CCSD(T) at 100 highest saddles whose O–O is over 1.7 Å, by up to 49, but on average level with it at 292 shorter ones. So a barrier with a long O–O is probably too high, and its choice between two mechanisms with unlike O–O lengths is unreliable.", "The products' complex is the lowest oxidised form that was found, which may lie further steps beyond the last saddle."], "members": [{"member": "SiH(SiH₃)₂–H", "note": "Oxidation in several steps. Its record lists a doubt.", "ωB97M-V": 149.5, "PBE0-D3(BJ)": 137.7, "LC-ωPBE-D3(BJ)": 169.8, "CCSD(T)": 153.2, "ωB97M-V in C-PCM": 152.1}, {"member": "GeH(GeH₃)₂–H", "note": "Oxidation in one step. Its record lists a doubt.", "ωB97M-V": 166.6, "PBE0-D3(BJ)": 129.7, "r²SCAN-D4": 91.4, "LC-ωPBE-D3(BJ)": 190.7, "ωB97M-V in C-PCM": 175.2}]}, {"quantity": "the path's highest free energy above the separate reactants at 25 °C, in kJ/mol", "methods_and_checks": ["Each cluster is a free molecule, whose name gives the bond that breaks after a dash, or as atoms 1 and 2 of its SMILES, and one step's rate isn't a film's etch rate. The functionals' values are def2-TZVPD single points by PySCF 2.15.1, in SMD water unless another continuum is named, on B3LYP-D4's structures, which a learned potential proposed, and with B3LYP-D4's vibrations. Any CCSD(T) is Psi4 1.11's DLPNO, with MP2's correction to the basis limit and ωB97M-V's solvation. The separate reactants are the cluster alone, and the etchant with its waters, each at 1 mol/L but for water, which is pure. Every method's barrier is along the path whose top is the lowest found by ωB97M-V, though it may start from a minimum beside that path, and every method's highest free energy is on that same path, which needn't be the lowest by the other methods. These calculations missed their check against measurements. ωB97M-V's barriers are 13 kJ/mol (17%) off on average for molecules in water, and order 49 of 53 clearly different pairs rightly, but its differences are about as far off as the measured ones are large. Against films' etch rates it's 27 kJ/mol (30%) off for Si, Ge and their compounds, and 44 (54%) too low for metals' oxides. It orders only 24 of 35 clear pairs of films rightly, and wrongly makes nitride faster than silica in dilute HF, and Ge slower than Si in H₂O₂.", "In our oxidations by peroxides, ωB97M-V is on average 14 kJ/mol (about 12% of the barrier) above CCSD(T) at 100 highest saddles whose O–O is over 1.7 Å, by up to 49, but on average level with it at 292 shorter ones. So a barrier with a long O–O is probably too high, and its choice between two mechanisms with unlike O–O lengths is unreliable.", "The products' complex is the lowest oxidised form that was found, which may lie further steps beyond the last saddle."], "members": [{"member": "SiH(SiH₃)₂–H", "ωB97M-V": 149.5, "PBE0-D3(BJ)": 137.7, "LC-ωPBE-D3(BJ)": 169.8, "CCSD(T)": 153.2, "ωB97M-V in C-PCM": 152.1}, {"member": "GeH(GeH₃)₂–H", "ωB97M-V": 166.6, "PBE0-D3(BJ)": 129.7, "r²SCAN-D4": 91.4, "LC-ωPBE-D3(BJ)": 190.7, "ωB97M-V in C-PCM": 175.2}]}, {"quantity": "the free energy of the whole reaction with the neutral reagent, between separate molecules with no explicit water at 25 °C, in kJ/mol", "methods_and_checks": ["Each cluster is a free molecule, whose name gives the bond that breaks after a dash, or as atoms 1 and 2 of its SMILES, and one step's rate isn't a film's etch rate. The functionals' values are def2-TZVPD single points by PySCF 2.15.1, in SMD water unless another continuum is named, on B3LYP-D4's structures, which a learned potential proposed, and with B3LYP-D4's vibrations. Any CCSD(T) is Psi4 1.11's DLPNO, with MP2's correction to the basis limit and ωB97M-V's solvation. The separate reactants are the cluster alone, and the etchant with its waters, each at 1 mol/L but for water, which is pure.", "Against eight measured equilibria, ωB97M-V's net reactions are 28 kJ/mol (109%) too favourable for the four in which HF replaces a borate's OH, and 6 (47%) off on average for the rest."], "members": [{"member": "SiH(SiH₃)₂–H", "ωB97M-V": -398.8, "PBE0-D3(BJ)": -393.0, "r²SCAN-D4": -395.1, "LC-ωPBE-D3(BJ)": -399.4, "CCSD(T)": -409.6, "ωB97M-V in C-PCM": -396.2}, {"member": "GeH(GeH₃)₂–H", "ωB97M-V": -351.1, "PBE0-D3(BJ)": -346.7, "r²SCAN-D4": -348.1, "LC-ωPBE-D3(BJ)": -351.4, "CCSD(T)": -360.8, "ωB97M-V in C-PCM": -342.4}], "agreement": {"margin": 4.0, "all methods": {"on_each_member's_sign": {"agree": 2, "disagree": 0}, "on_each_pair's_order": {"agree": 1, "disagree": 0}}, "PBE0-D3(BJ) against ωB97M-V": {"on_each_member's_sign": {"agree": 2, "disagree": 0}, "on_each_pair's_order": {"agree": 1, "disagree": 0}, "mean_difference": 5.1, "mean_absolute_difference_as_percent_of_the_mean_size": 1.4, "mean_absolute_difference_in_changes_between_members_as_percent_of_their_mean_size": 2.9}, "r²SCAN-D4 against ωB97M-V": {"on_each_member's_sign": {"agree": 2, "disagree": 0}, "on_each_pair's_order": {"agree": 1, "disagree": 0}, "mean_difference": 3.35, "mean_absolute_difference_as_percent_of_the_mean_size": 0.9, "mean_absolute_difference_in_changes_between_members_as_percent_of_their_mean_size": 1.5}, "LC-ωPBE-D3(BJ) against ωB97M-V": {"on_each_member's_sign": {"agree": 2, "disagree": 0}, "on_each_pair's_order": {"agree": 1, "disagree": 0}, "mean_difference": -0.45, "mean_absolute_difference_as_percent_of_the_mean_size": 0.1, "mean_absolute_difference_in_changes_between_members_as_percent_of_their_mean_size": 0.6}, "CCSD(T) against ωB97M-V": {"on_each_member's_sign": {"agree": 2, "disagree": 0}, "on_each_pair's_order": {"agree": 1, "disagree": 0}, "mean_difference": -10.2, "mean_absolute_difference_as_percent_of_the_mean_size": 2.7, "mean_absolute_difference_in_changes_between_members_as_percent_of_their_mean_size": 2.3}, "ωB97M-V in C-PCM against ωB97M-V": {"on_each_member's_sign": {"agree": 2, "disagree": 0}, "on_each_pair's_order": {"agree": 1, "disagree": 0}, "mean_difference": 5.65, "mean_absolute_difference_as_percent_of_the_mean_size": 1.5, "mean_absolute_difference_in_changes_between_members_as_percent_of_their_mean_size": 12.8}}}]}